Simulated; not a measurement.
{"formula": "CsGdZnTe3", "space_group": "Cmcm", "property": "relaxed structure and ground state", "method": {"name": "PBE+D3", "program": "dft", "in_general": "The crystal is relaxed with density functional theory in a plane-wave PAW code, using PBE+D3, with spin. That is PBE, a GGA functional, with the D3(BJ) correction for dispersion forces. DFT starts from a learned potential's guess (PET-MAD or PET-OMat) where that lies near the starting structure, and from the starting structure too where the guess goes far. A few collinear magnetic orders are tried wherever a moment survives, and the relaxation keeps the starting symmetry unless such an order lowers it. All this is at 0 K, for perfectly ordered crystals, without zero-point energy, spin–orbit coupling or a Hubbard U.", "caveats": ["Spin–orbit coupling, which is left out, may narrow this gap. In our tests on 257 tellurides, pooled over methods from PBE and r²SCAN to hybrids and G₀W₀, it took 0.2 eV off the gap in the median, and up to 0.6."]}, "structure": {"cell": {"a": 4.378, "b": 16.686, "c": 11.618}, "sites": [["Cs", "4c", 0, 0.2552, 0.25], ["Gd", "4a", 0, 0, 0], ["Zn", "4c", 0, 0.5394, 0.25], ["Te", "4c", 0, 0.9397, 0.25], ["Te", "8f", 0, 0.3752, 0.5577]], "relaxed_in": "PBE+D3", "starting_structure": "a measured one from the Crystallography Open Database", "before_relaxation": {"space_group": "Cmcm", "cell": {"a": 4.416, "b": 16.715, "c": 11.699}, "sites": [["Cs", "4c", 0, 0.2562, 0.25], ["Gd", "4a", 0, 0, 0], ["Zn", "4c", 0, 0.54, 0.25], ["Te", "4c", 0, 0.9411, 0.25], ["Te", "8f", 0, 0.3762, 0.5584]]}}, "values": {"volume_Å3_per_atom": 35.36, "density_g_per_cm3": 5.78, "formation_energy_eV_per_atom": -1.086, "band_gap_eV": 0.96, "least_direct_gap_eV": 0.97, "magnetic_order": "antiferromagnetic", "net_spin_moment_μB_per_formula_unit": 0.0, "largest_atomic_spin_moment_μB": 6.9}, "measured": ["Measured at 153 K: a = 4.416 Å, b = 16.715 Å and c = 11.699 Å (Yao et al., Inorganic Chemistry, 2004; COD 4312032). The relaxed volume is 1.7% smaller. In the measured cell, the relaxed fractional coordinates put every atom within 0.03 Å of its measured place."], "notes_on_the_results": {"notes": ["Relaxed CsGdZnTe₃: space group Cmcm, 12 atoms in the primitive cell, 35.36 Å³ per atom, 5.78 g/cm³", "Neighbours: Cs has 8 Te (2 at 3.78, 4 at 3.81 and 2 at 4.10 Å). Gd has 6 Te (2 at 3.07 and 4 at 3.09 Å) [GdTe₆ octahedron]. Zn has 4 Te (2 at 2.65 and 2 at 2.75 Å) [ZnTe₄ tetrahedron, angles 106 to 115°]. Te1 has 2 Zn at 2.75 Å (106° apart), 2 Gd at 3.07 Å and 2 Cs at 3.78 Å. Te2 has 1 Zn at 2.65 Å, 2 Gd at 3.09 Å and 3 Cs (2 at 3.81 and 1 at 4.10 Å). The shortest Gd–Zn distance is 3.70 Å.", "Formation energy: −1.086 eV per atom, from bcc Cs (space group Im-3m), hcp Gd (space group P6_3/mmc, antiferromagnetic in PBE+D3, unlike the real metal), hcp Zn (space group P6_3/mmc) and trigonal Te (space group P3_121).", "Magnetism: antiferromagnetic, with no net moment. Spins are opposed in all of the Gd–Gd pairs at 4.38 Å and in all at 5.81 Å. The spins form alternating (112) layers, 3.4 Å apart. The pairs that Te bridges at over 140° are Gd–Te–Gd at 5.81 Å (142°), all opposed. The moments within atomic spheres, whose radii are about 0.4 of each atom's shortest bond and so grow with it, are Gd ±6.90 μB.", "This is the lowest state found from nine collinear starts. On the structure relaxed from parallel spins, rougher runs with fewer k-points give the states these energies in meV per Gd, by the share of Gd–Gd pairs that are opposed: this order (all at 4.38 Å, all at 5.81 Å and half at 8.63 Å), −5.7; all at 4.38 Å, half at 5.81 Å and half at 8.63 Å, −4.9; all at 4.38 Å, none at 5.81 Å and half at 8.63 Å, −4.1; none at 4.38 Å, all at 5.81 Å and all at 8.63 Å, −1.8; parallel, 0. With the full k-points, and relaxed only where that promised a gain, this state lies 4.9 meV per Gd below parallel spins. This order promised next to none, so its structure is the one to which the parallel start relaxed. The list leaves out further states, from −1.8 up.", "Band gap (PBE+D3): 0.96 eV, indirect. The least direct gap is 0.97 eV. That is in the zone of the magnetic cell, which is twice as large as the crystal's primitive cell and folds its bands. Spin–orbit coupling, which is left out, may narrow this gap. In our tests on 257 tellurides, pooled over methods from PBE and r²SCAN to hybrids and G₀W₀, it took 0.2 eV off the gap in the median, and up to 0.6."]}, "run_times": {"this_calculation": ["PBE+D3 single point, 9 runs (spin-polarised): from 29 s (12 atoms, 48 k-points, light settings) to 88 s (12 atoms, 160 k-points) on 4 vCPUs (Intel Xeon), summing to 7.2 min.", "PBE+D3 single point, 3 runs (24 atoms, 24 k-points, spin-polarised, light settings): 7 to 15 s each on 16 vCPUs, summing to 32 s.", "PBE+D3 relaxation, 4 runs (spin-polarised): from 10 s (12 atoms, 144 k-points, 2 steps) to 24 s (24 atoms, 72 k-points, 2 steps) on 16 vCPUs, summing to 62 s.", "PBE+D3 single point with band energies, 2 runs (24 atoms, 72 k-points, spin-polarised): 45 s (bands at 36 k-points) and 90 s (bands at 86 k-points) on 16 vCPUs (AMD EPYC).", "s-dftd3, D3 dispersion energies at several volumes (12 atoms): 1 s on 4 vCPUs (Intel Xeon).", "Together these used 90 vCPU-minutes."]}}